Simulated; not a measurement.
{"material": "amorphous SiO₂/largely crystalline HfO₂ with an oxide layer of 50% Ca and 50% Ce, at 10.9×10¹⁴ cations/cm²", "family": "thinner and thicker dipole layers between amorphous silica and largely crystalline hafnia", "design": {"dopant": "Ca", "codopant": "Ce", "share": 50, "cations": 12}, "added_cations_1e14_per_cm2": {"Ca": 5.44, "Ce": 5.44}, "method": "Learned potentials made this structure. NEP89 quenched the two films, and PET-MAD relaxed them, and then, with every mass set to 25 u, melted the middle of the stack at 5000 K, held it at 3200 K for 4.5 ps, cooled it to 1400 K in 9 ps and then to 100 K, and relaxed it. r²SCAN at 500 eV (PAW, Γ point, dipole correction) then relaxed it for up to 12 steps, towards 0.12 eV/Å. Atoms tagged 0 stayed where the potentials put them, and those tagged 2 moved as one body. The undoped stacks' and crystalline oxides' values were calculated beforehand in the DFT code, with the same PAW files. A threshold shift is the vacuum step of a blank, which is the same stack with a layer of HfO₂, less this stack's. The blank's layer has as many cations as this one. What HSE06 adds to the blank is taken from a blank with eight. No cell was tested for whether bonds still join the silica to the hafnia.", "check_against_measurements": "At this dose the method failed its check. With La, Al and Y, mean shifts from the blank were 0.37 V off, where predicting no shift gives 0.29, though the three came out in the measured order. From the stack with no layer, which wasn't the check's zero, they were 0.20 V off. The measured values were interpolated or scaled from other doses, and the other elements and quantities are unchecked at this one. No measured shift was compared for Ca. No measured shift was compared for Ce.", "limits": "There is no silicon channel, gate metal or fixed charge, and the layer was put at the interface by hand. The potentials have no explicit long-range electrostatics. PET-MAD's energies favour large dipoles more than r²SCAN's do, so it probably exaggerates differences between layers. The slab's free faces can set its gap. The melt's height is fixed by an assumed volume for each oxide, which the added thickness mostly repeats.", "note": "This is one small glass. Its step scatters from glass to glass by 0.6 to 1.2 V, depending on the layer, so only the mean of many is a prediction. A state's shares are as the DFT code divides it among the atoms, and another division would give other shares.", "zero_of_the_shifts": "The blank only adds HfO₂ to HfO₂, which should shift nothing, yet its vacuum step lies 0.41 ± 0.05 V from that of the stack with no layer, for an unknown cause. So the zero of these shifts is unsure by about that much, and those from the blank were mostly more negative than the measured ones.", "threshold_shift_of_all_cells_V": {"mean": -0.842, "standard_error": 0.06, "cells": 122, "mean_from_the_stack_with_no_layer": -0.416}, "r2SCAN": {"vacuum_step_hafnia_less_silica_eV": -1.28, "slab_gap_eV": 1.715, "highest_filled_state_shares": {"Si": 0.0, "O": 0.95, "Hf": 0.05, "Ce": 0.0, "Ca": 0.0}, "lowest_empty_state_shares": {"Si": 0.0, "O": 0.04, "Hf": 0.0, "Ce": 0.96, "Ca": 0.0}, "threshold_shift_V": -0.649, "largest_force_left_eV_per_angstrom": 0.876, "dopants": {"Ca": {"effective_coordination_number": 4.7, "oxygen_bond_angstrom": 2.35, "share_of_its_oxygens_on_Si": 0.58, "share_of_its_oxygens_on_Hf": 0.17}, "Ce": {"effective_coordination_number": 3.87, "oxygen_bond_angstrom": 2.169, "share_of_its_oxygens_on_Si": 0.42, "share_of_its_oxygens_on_Hf": 0.38}}, "Si_O_Si_bridges": 41, "oxygens_on_one_Si": 14, "O_O_bonds": 0}, "structure_from_the_learned_potentials": {"cell_angstrom": [10.5, 10.5, 30.0], "elements": "Si Si O O Si O O Si O Si Si Si O O O O Si Si O O O O Si O O O O O Si O Si O O O O O Si O Si O Si O O O O O O O O O Si O Si Si Si Si O Si O O O O O Si Si O O O O O O Si O Hf O Hf O O O O O O O O O Hf O Hf Hf O O O O O O Hf Hf O Hf Hf O O O O O O Hf Hf O Hf Hf Hf O O Hf O Hf O O Hf O Hf O O Hf Hf O Hf O O O O O O Hf O O O O Hf O Hf O O O Ce O O O Ca O Ca Ce O O O Ca O Ca O O O O O Ce O Ce Ce Ce O O O Ca Ca", "tags": "011000010001101000101101010110100101011010111000000101110001111011010101222121111121211212211212111121122221112122212222222212112221112211221111111111111111111111111111111111", "positions_angstrom": [[4.136, 7.156, 6.209], [6.851, 9.904, 11.47], [7.282, 3.261, 11.07], [8.192, 3.64, 8.528], [0.783, 10.255, 5.861], [3.46, 0.611, 8.893], [5.888, 6.121, 8.428], [4.165, 6.368, 11.534], [10.328, 5.417, 7.806], [1.398, 2.364, 6.355], [1.23, 7.497, 5.78], [9.179, 3.454, 14.159], [7.71, 0.467, 12.365], [1.045, 3.868, 5.931], [4.66, 2.489, 10.282], [9.166, 0.664, 8.726], [3.33, 0.616, 7.286], [4.938, 7.411, 8.825], [5.174, 6.012, 12.716], [4.761, 0.127, 6.747], [8.034, 2.265, 14.042], [8.973, 3.812, 15.733], [5.347, 4.935, 7.406], [3.509, 0.595, 11.659], [4.253, 4.158, 8.315], [8.593, 7.019, 11.929], [7.31, 9.97, 6.962], [1.322, 6.518, 9.789], [9.223, 8.081, 10.776], [4.71, 5.647, 6.09], [8.481, 3.557, 10.107], [0.608, 2.029, 7.736], [0.932, 1.259, 5.226], [0.961, 0.79, 10.221], [3.703, 7.352, 7.768], [4.077, 4.92, 10.796], [5.804, 9.42, 7.031], [8.321, 1.169, 16.854], [9.356, 5.551, 12.006], [8.168, 1.87, 6.581], [10.476, 1.515, 9.181], [9.794, 10.191, 6.458], [5.816, 0.187, 10.471], [6.027, 9.029, 12.541], [2.186, 3.318, 9.994], [0.265, 6.257, 5.337], [1.03, 7.616, 7.41], [5.348, 8.243, 5.962], [2.071, 10.156, 6.88], [5.714, 8.797, 8.534], [7.937, 3.423, 6.954], [9.858, 2.645, 10.212], [8.584, 0.428, 7.205], [4.328, 0.867, 10.288], [3.703, 3.725, 9.759], [1.24, 6.928, 11.361], [6.418, 3.913, 6.777], [10.377, 4.962, 6.244], [2.784, 7.264, 5.352], [4.62, 7.425, 10.388], [0.249, 8.26, 11.411], [9.132, 5.001, 10.536], [6.132, 4.34, 17.417], [0.256, 6.779, 8.575], [8.168, 0.596, 13.922], [8.055, 9.157, 10.649], [2.973, 2.084, 6.656], [9.484, 7.53, 9.267], [0.846, 8.879, 5.01], [0.443, 5.788, 12.23], [8.918, 4.305, 5.999], [5.89, 5.803, 16.607], [3.502, 0.464, 24.926], [10.122, 7.462, 23.462], [5.988, 2.213, 23.162], [8.444, 5.748, 20.862], [5.985, 5.712, 23.169], [9.762, 5.754, 19.3], [9.849, 3.969, 21.258], [7.327, 3.964, 21.061], [5.827, 7.27, 17.45], [7.018, 5.762, 19.392], [0.736, 9.21, 23.17], [3.005, 3.081, 12.875], [0.734, 5.713, 23.176], [0.568, 7.502, 19.574], [1.752, 5.66, 15.72], [2.209, 2.213, 24.554], [5.813, 0.546, 19.573], [8.75, 3.961, 24.931], [8.711, 2.218, 22.967], [9.83, 7.445, 21.309], [9.819, 0.477, 21.329], [3.464, 2.219, 22.97], [4.38, 5.583, 16.011], [10.121, 3.962, 23.459], [3.184, 2.208, 20.837], [4.612, 3.979, 21.248], [0.611, 3.965, 19.578], [8.427, 2.238, 20.81], [5.986, 9.211, 23.167], [1.87, 9.295, 19.252], [9.789, 9.21, 19.398], [3.462, 9.21, 22.974], [3.5, 3.962, 24.929], [8.708, 5.711, 22.974], [2.208, 5.711, 24.559], [3.196, 9.222, 20.869], [7.297, 7.54, 21.056], [8.423, 9.225, 20.867], [2.207, 9.211, 24.557], [0.562, 0.432, 19.687], [8.75, 0.465, 24.921], [8.749, 7.462, 24.932], [7.456, 9.21, 24.555], [0.651, 7.437, 17.504], [10.124, 0.462, 23.454], [6.309, 3.961, 24.98], [3.459, 5.711, 22.972], [7.458, 2.213, 24.551], [3.499, 7.461, 24.927], [4.874, 0.463, 23.456], [6.311, 0.464, 24.98], [1.059, 3.96, 24.986], [3.19, 5.722, 20.828], [7.456, 5.711, 24.557], [7.314, 0.475, 20.998], [5.885, 4.021, 19.563], [1.061, 0.463, 24.98], [1.059, 7.464, 24.99], [6.308, 7.463, 24.983], [4.503, 9.284, 19.309], [4.606, 0.484, 21.288], [4.59, 7.471, 21.278], [4.871, 3.962, 23.455], [8.71, 9.208, 22.972], [2.059, 7.479, 21.027], [0.422, 3.944, 17.541], [0.736, 2.214, 23.167], [4.871, 7.46, 23.456], [2.403, 1.824, 16.167], [5.822, 7.454, 19.576], [8.746, 8.19, 16.311], [1.802, 2.109, 19.247], [5.244, 2.485, 14.684], [1.591, 2.192, 11.809], [2.085, 3.96, 21.02], [6.862, 0.069, 14.815], [4.478, 2.176, 19.28], [3.106, 3.788, 15.035], [2.713, 6.984, 12.006], [9.497, 5.822, 16.869], [2.694, 6.699, 17.026], [5.604, 0.467, 17.386], [9.553, 0.022, 14.463], [2.735, 9.126, 16.235], [4.807, 0.253, 13.602], [7.049, 9.243, 19.138], [6.837, 7.113, 13.568], [6.995, 2.276, 19.226], [2.056, 0.456, 21.145], [7.037, 6.008, 15.509], [8.709, 4.759, 13.255], [0.635, 0.295, 17.507], [6.673, 2.335, 16.209], [0.142, 2.898, 13.84], [3.049, 0.284, 17.404], [7.331, 9.433, 16.87], [10.491, 2.156, 16.655], [4.479, 5.775, 19.278], [1.828, 5.733, 19.211], [9.798, 2.174, 19.303], [5.54, 3.61, 12.325], [0.291, 9.142, 15.918]]}, "structure_after_r2SCAN": {"cell_angstrom": [10.5, 10.5, 30.0], "elements": "Si Si O O Si O O Si O Si Si Si O O O O Si Si O O O O Si O O O O O Si O Si O O O O O Si O Si O Si O O O O O O O O O Si O Si Si Si Si O Si O O O O O Si Si O O O O O O Si O Hf O Hf O O O O O O O O O Hf O Hf Hf O O O O O O Hf Hf O Hf Hf O O O O O O Hf Hf O Hf Hf Hf O O Hf O Hf O O Hf O Hf O O Hf Hf O Hf O O O O O O Hf O O O O Hf O Hf O O O Ce O O O Ca O Ca Ce O O O Ca O Ca O O O O O Ce O Ce Ce Ce O O O Ca Ca", "tags": "011000010001101000101101010110100101011010111000000101110001111011010101222121111121211212211212111121122221112122212222222212112221112211221111111111111111111111111111111111", "positions_angstrom": [[4.136, 7.156, 6.209], [6.808, 10.113, 11.376], [7.295, 3.518, 11.044], [8.192, 3.64, 8.528], [0.783, 10.255, 5.861], [3.46, 0.611, 8.893], [5.888, 6.121, 8.428], [4.042, 6.418, 11.478], [10.328, 5.417, 7.806], [1.398, 2.364, 6.355], [1.23, 7.497, 5.78], [8.899, 3.865, 14.069], [7.433, 0.868, 12.184], [1.045, 3.868, 5.931], [4.562, 2.546, 10.333], [9.166, 0.664, 8.726], [3.33, 0.616, 7.286], [4.938, 7.411, 8.825], [4.942, 6.022, 12.732], [4.761, 0.127, 6.747], [7.726, 2.727, 13.903], [8.697, 4.448, 15.584], [5.347, 4.935, 7.406], [3.454, 0.623, 11.648], [4.253, 4.158, 8.315], [8.513, 7.211, 11.669], [7.31, 9.97, 6.962], [1.281, 6.563, 9.819], [9.207, 8.311, 10.622], [4.71, 5.647, 6.09], [8.523, 3.657, 10.086], [0.608, 2.029, 7.736], [0.932, 1.259, 5.226], [0.943, 0.815, 10.212], [3.703, 7.352, 7.768], [3.9, 5.014, 10.716], [5.804, 9.42, 7.031], [8.176, 1.812, 16.618], [9.286, 5.778, 11.862], [8.168, 1.87, 6.581], [10.456, 1.539, 9.172], [9.794, 10.191, 6.458], [5.743, 0.241, 10.328], [6.07, 9.141, 12.425], [2.111, 3.325, 9.906], [0.265, 6.257, 5.337], [1.03, 7.616, 7.41], [5.348, 8.243, 5.962], [2.071, 10.156, 6.88], [5.714, 8.797, 8.534], [7.937, 3.423, 6.954], [9.833, 2.658, 10.219], [8.584, 0.428, 7.205], [4.27, 0.917, 10.28], [3.627, 3.763, 9.732], [1.162, 7.116, 11.339], [6.418, 3.913, 6.777], [10.377, 4.962, 6.244], [2.784, 7.264, 5.352], [4.617, 7.465, 10.391], [0.218, 8.471, 11.3], [9.271, 5.081, 10.44], [5.895, 5.398, 17.208], [0.256, 6.779, 8.575], [7.728, 1.051, 13.775], [8.098, 9.448, 10.613], [2.973, 2.084, 6.656], [9.493, 7.653, 9.165], [0.846, 8.879, 5.01], [0.325, 6.062, 12.27], [8.918, 4.305, 5.999], [5.737, 6.832, 16.364], [3.282, 1.553, 24.617], [9.902, 8.55, 23.154], [5.768, 3.301, 22.854], [8.223, 6.83, 20.568], [5.766, 6.8, 22.861], [9.536, 6.85, 19.014], [9.623, 5.039, 20.969], [7.127, 4.988, 20.751], [5.754, 8.304, 17.173], [6.772, 6.821, 19.159], [0.517, 10.299, 22.861], [2.91, 3.273, 12.774], [0.515, 6.801, 22.867], [0.39, 8.584, 19.273], [1.606, 6.166, 15.197], [1.989, 3.302, 24.246], [5.616, 1.581, 19.289], [8.531, 5.05, 24.622], [8.492, 3.306, 22.658], [9.625, 8.544, 20.995], [9.634, 1.555, 20.989], [3.245, 3.308, 22.662], [4.276, 6.703, 15.667], [9.902, 5.051, 23.15], [2.98, 3.288, 20.538], [4.399, 5.076, 20.958], [0.4, 5.009, 19.366], [8.242, 3.288, 20.482], [5.767, 10.3, 22.858], [1.654, 10.328, 18.989], [9.62, 10.278, 19.058], [3.243, 10.299, 22.665], [3.28, 5.05, 24.62], [8.489, 6.8, 22.665], [1.988, 6.799, 24.25], [2.998, 10.284, 20.552], [7.091, 8.631, 20.762], [8.251, 10.298, 20.547], [1.988, 10.299, 24.249], [0.409, 1.487, 19.353], [8.531, 1.553, 24.612], [8.529, 8.55, 24.624], [7.237, 10.299, 24.246], [0.742, 8.38, 17.186], [9.905, 1.551, 23.145], [6.09, 5.049, 24.671], [3.24, 6.8, 22.664], [7.239, 3.302, 24.242], [3.28, 8.55, 24.618], [4.655, 1.551, 23.147], [6.092, 1.552, 24.671], [0.84, 5.049, 24.677], [2.995, 6.788, 20.575], [7.237, 6.799, 24.248], [7.117, 1.556, 20.694], [5.672, 5.06, 19.297], [0.842, 1.552, 24.672], [0.839, 8.553, 24.681], [6.089, 8.551, 24.674], [4.313, 10.342, 19.002], [4.4, 1.557, 20.975], [4.38, 8.533, 20.968], [4.651, 5.05, 23.146], [8.491, 10.297, 22.663], [1.851, 8.54, 20.732], [0.305, 5.172, 17.31], [0.517, 3.302, 22.858], [4.652, 8.548, 23.148], [2.372, 3.076, 16.01], [5.625, 8.538, 19.289], [8.746, 8.958, 16.407], [1.581, 3.249, 18.945], [5.309, 3.689, 14.718], [1.573, 2.249, 11.754], [1.873, 5.017, 20.797], [6.369, 0.612, 14.596], [4.3, 3.272, 18.998], [3.257, 4.73, 14.5], [2.641, 7.12, 11.978], [9.051, 6.725, 16.671], [2.32, 7.014, 16.808], [5.365, 1.52, 17.135], [9.021, 0.319, 14.345], [2.798, 10.533, 15.417], [4.39, -0.178, 13.57], [6.851, 10.3, 18.871], [6.764, 7.18, 13.267], [6.819, 3.325, 18.85], [1.864, 1.546, 20.807], [6.999, 6.892, 15.379], [8.484, 5.122, 13.091], [0.646, 1.345, 17.14], [6.571, 3.271, 16.232], [-0.132, 3.275, 13.918], [3.046, 1.334, 16.932], [7.297, 10.279, 16.604], [10.61, 3.294, 16.451], [4.205, 6.835, 18.948], [1.594, 6.736, 19.027], [9.607, 3.254, 18.95], [5.572, 3.623, 12.352], [0.136, 10.057, 15.739]]}, "run_times": ["melt and quench of 2 cells with the learned potential PET-MAD, 64 runs (174 atoms): 2,897 to 6,172 s each on 4 vCPUs (AMD EPYC, Intel Xeon).", "r²SCAN relaxation, 128 runs (174 atoms): 492 to 6,508 s each on 16 vCPUs (AMD EPYC, Intel Xeon).", "HSE06 single point, 3 runs (174 atoms): 1,021 to 1,399 s each on 16 vCPUs (Intel Xeon)."]}